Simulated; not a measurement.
{"formula": "SrBiO3", "space_group": "P2_1/c", "property": "point defect", "of": {"defect": "F on O's site", "site": ["O", "4e", 0.3419, 0.0417, 0.2376]}, "method": {"name": "r²SCAN supercell at one k-point, searched from several starting structures in PBEsol, corrected for its size, and set against HSE06's band edges", "program": "VASP 6.6.1, with our DFT code for the band edges and the permittivity, and pydefect 0.10.1 for the correction", "known_error": "Twenty donors' levels were 0.15 eV from measured ones on average, but the seven deeper than 0.1 eV were 0.4 off and the worst 1.4; formation energies were 0.5 eV off for Schottky and Frenkel pairs, nearly all in halides, and a like calculation of neutral oxygen vacancies was 0.8 eV off."}, "notes": ["Only the nearest neighbours are listed, so longer bonds may be left out.", "The remaining notes are on the crystal's structure and ground state.", "With spin–orbit coupling a gap in r²SCAN is usually too narrow, so it needn't be nearer the real one than the gap without."], "caution": "Some of these results are doubtful; see the notes after them.", "values": {"host_band_gap_eV": 1.19, "stable_charges": [1, -1], "further_charges_may_be_stable": true, "transition_levels": [{"charges": "+1/-1", "above_valence_band_eV": 0.83, "below_conduction_band_eV": 0.36}], "formation_energy_with_fermi_level_at_valence_band_top_eV": {"+1": 0.24, "-1": 1.91}, "formation_energy_with_fermi_level_in_mid_gap_eV": 0.84, "growth_for_these_energies": {"chemical_potentials_from_elements_at_0_K_eV": {"F": -3.66, "O": -0.78}, "in_equilibrium_with": ["solid SrBi₂O₄ from the Materials Project", "solid SrF₂ from the Materials Project", "solid Sr₂Bi₂O₅ from the Materials Project"]}}, "structure": {"cell": {"a": 5.947, "b": 6.128, "c": 10.363, "beta": 124.94}, "sites": [["Sr", "4e", 0.2366, 0.0502, 0.7507], ["Bi", "2a", 0, 0, 0], ["Bi", "2d", 0.5, 0, 0.5], ["O", "4e", 0.1298, 0.2154, 0.4413], ["O", "4e", 0.2345, 0.6932, 0.4476], ["O", "4e", 0.3419, 0.0417, 0.2376]], "relaxed_in": "r²SCAN", "starting_structure": "a measured one from the Crystallography Open Database"}, "ground_state": {"method": "r²SCAN", "program": "our DFT code", "energy_above_hull_meV_per_atom": 0, "magnetic_order": "none"}, "notes_on_the_results": {"notes": ["Charges from +1 to −1 were calculated, in a supercell of 80 atoms whose images lie 11.9 Å apart. There, at one mean-value k-point, away from Γ, VASP relaxed eleven defect structures with PBEsol, and then, with r²SCAN, the best at each charge that the defect held. A relaxation stops, often at its first step in the second functional, once it is predicted to gain under 4 meV more in the first or 8 meV in the second, and that gain is counted. One that runs out of steps may have up to 50 meV left. The size correction (after Kumagai and Oba) uses a static permittivity of 26 to 37 by axis. Of three sites it is on the one that is lowest at a charge of +1, by 0.05 and 0.15 eV in PBEsol. Its other charges were started only there, and on another site its levels may differ.", "Aligned by the mean electrostatic potential, HSE06's valence-band top lies 0.36 eV below r²SCAN's, and its conduction-band bottom 0.13 eV above r²SCAN's, whose gap is 0.70 eV with the supercell's settings. These values leave out spin–orbit coupling, which narrows the ground state's gap by 0.10 eV. Unless it is said below, a deep level stays put while those edges move, so its depth changes by that edge's shift.", "The level (+1/−1) is where those two charges cross, but the charge 0 may be stable between them, since not every starting structure settled in the search for a distortion that traps its electron. The charge of −1 may not be stable at all, since the state at a charge of 0 may lie lower.", "At a charge of +1, it has 2 Bi at 2.33 to 2.54 Å and 2 Sr at 2.47 to 2.59 Å, where O had 2 Bi at 2.13 to 2.33 Å and 2 Sr at 2.50 to 2.60 Å. At a charge of −1, it has 2 Sr at 2.38 to 2.50 Å and 2 Bi at 2.48 to 2.55 Å, where O had 2 Bi at 2.13 to 2.33 Å and 2 Sr at 2.50 to 2.60 Å, and lies 0.5 Å off the site.", "By these energies the crystal can't form from O₂ at 1000 K and 1 bar (−1.10 eV for O), so the growth that needs the least of that gas is taken, whether or not it is the best.", "Not every starting structure settled in the search for a distortion that traps an electron at a charge of +1, so a lower state at a charge of 0 may have been missed.", "These further numbers aren't settled. A state at a charge of 0 isn't counted, since a carrier might trap itself more deeply. If it is counted, then by r²SCAN's own states, at +1, 0 and −1, the metastable (+1/0) lies 0.29 eV below the conduction-band bottom.", "The remaining notes are on the crystal's structure and ground state.", "Learned potentials relaxed some other structures of this formula and put them higher, and DFT didn't calculate them, so one may still be lower.", "At its size, the gap in r²SCAN is typically 20 to 40% too narrow, by our tests, and can be under half the real one."]}, "run_times": {"this_property": ["Our DFT code, r²SCAN single point (20 atoms, 126 k-points): 7 s on 16 vCPUs (AMD EPYC).", "Our DFT code, HSE06 single point with band energies (20 atoms, 60 k-points, bands at 6 k-points): 3.0 min on 16 vCPUs (AMD EPYC).", "Our DFT code, r²SCAN single point with band energies (20 atoms, 75 k-points, bands at 4 k-points): 14 s on 4 vCPUs (AMD EPYC).", "Our DFT code, r²SCAN DFPT Γ-point phonons, permittivity and Born charges with their ground state (20 atoms, 72 k-points, further k-points of its own for the field's response): 92 s on 16 vCPUs (AMD EPYC).", "pydefect, finite-size charge corrections, 10 runs: 2 to 3 s each on 4 vCPUs (AMD EPYC), summing to 27 s.", "Its runs, timed or not, include those on the perfect crystal, and any on an element, but not those behind its hull of competing phases."]}}